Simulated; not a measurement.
{"formula": "Hf3AuC", "space_group": "Pm-3m", "property": "relaxed structure and formation energy", "method": {"name": "r²SCAN", "program": "our DFT code", "known_error": "On alloys and other crystals with few anions or none in our tests, it missed measured formation enthalpies by 0.05 eV per atom and volumes by 1.5% on average. Its competing phases and elements may have used any of our builds. Put on one zero, their energies agreed within 0.13 meV per atom in nine of ten, but about one magnetic run in fifty ended in another state."}, "notes": ["A learned potential took the relaxation's first steps, and DFT finished it. No distortion of lower symmetry was looked for, except any that an order of spins or orbitals brings, so the crystal may be unstable against one.", "The values with spin–orbit coupling rest on a further run, with no atom moved. All the others leave it out. In our tests on six compounds, our DFT code and VASP differed by 0.01 eV per atom on average in the coupling's effect on the formation energy.", "The hull is built from a list of measured and predicted phases of these elements, in the same method. Most of those were relaxed by a learned potential and then loosely by DFT, which in a few left the potential's cell as it was.", "In our tests the cohesive energies of 22 transition metals missed by 0.4 eV per atom on average, and a compound carries its elements' errors in proportion.", "The states at the Fermi level are averaged over about 0.1 eV.", "The formation energy is relative to hcp Hf, fcc Au and graphite."], "values": {"formation_energy_eV_per_atom": -0.661, "energy_above_hull_meV_per_atom": 105, "cohesive_energy_eV_per_atom": 6.69, "band_gap_eV": 0.0, "states_at_fermi_level_per_eV_per_atom": 0.34, "unenhanced_sommerfeld_coefficient_mJ_per_K2_per_mol_of_atoms": 0.8, "density_g_per_cm3": 14.14, "volume_Å3_per_atom": 17.49, "magnetic_order": "none", "formation_energy_with_spin_orbit_eV_per_atom": -0.683, "band_gap_with_spin_orbit_eV": 0.0, "states_at_fermi_level_with_spin_orbit_per_eV_per_atom": 0.34, "dimensions_of_bonding": 3, "is_polar": false, "nearest_neighbours_Å": {"Hf–C": 2.22, "Hf–Au": 3.14}, "neighbours": {"Hf": "2 C at 2.22 Å (180° apart), 8 Hf at 3.14 Å and 4 Au at 3.14 Å", "Au": "12 Hf at 3.14 Å [cuboctahedron]", "C": "6 Hf at 2.22 Å [CHf₆ octahedron]"}, "lowest_mixture_of_other_formulas": [{"formula": "Hf6AuC4", "space_group": "Cmcm", "share_of_atoms": 0.55, "formation_energy_eV_per_atom": -0.952, "structure_is_from": "Alexandria"}, {"formula": "Hf2Au", "space_group": "I4/mmm", "share_of_atoms": 0.45, "formation_energy_eV_per_atom": -0.461, "structure_is_from": "the Materials Project"}], "energy_above_that_mixture_meV_per_atom": 70}, "structure": {"cell": {"a": 4.439}, "sites": [["Hf", "3c", 0, 0.5, 0.5], ["Au", "1a", 0, 0, 0], ["C", "1b", 0.5, 0.5, 0.5]], "relaxed_in": "r²SCAN", "before_relaxation": {"source": "a calculated one from the Open Quantum Materials Database", "space_group": "Pm-3m", "cell": {"a": 4.458}, "sites": [["Hf", "3c", 0, 0.5, 0.5], ["Au", "1a", 0, 0, 0], ["C", "1b", 0.5, 0.5, 0.5]]}}, "notes_on_the_results": {"notes": ["The crystal lies 105 meV per atom above another structure of this formula, one from OQMD in space group Cmcm. That structure has a formation energy of −0.766 eV per atom and 17.4 Å³ per atom, and is listed with 10 atoms in its primitive cell. On its own mesh of k-points, that structure's gap is zero in r²SCAN.", "No lower state came from starting with parallel spins."]}, "run_times": {"relaxation_and_ground_state": ["The learned potential PET-MAD, first guess at the structure, which DFT may not use (5 atoms): 16 s on 4 vCPUs (AMD EPYC).", "Our DFT code, r²SCAN single point, 5 runs (5 atoms): from 3 s (500 k-points, light settings) to 8 s (5×5×5 k-mesh, spin-polarised) on 4 vCPUs, summing to 23 s.", "Our DFT code, r²SCAN relaxation (5 atoms, 500 k-points, 4 steps): 6 s on 4 vCPUs (AMD EPYC).", "Our DFT code, r²SCAN single point with band energies (5 atoms, 500 k-points, bands at 118 k-points): 5 s on 4 vCPUs (AMD EPYC).", "Our DFT code, r²SCAN single point with density of states (5 atoms, 256 k-points, 2,048-point k-mesh for the density of states): 5 s on 4 vCPUs (AMD EPYC).", "Our DFT code, r²SCAN+SOC single point with density of states (5 atoms, 256 k-points, 2,048-point k-mesh for the density of states): 12 s on 16 vCPUs (Intel Xeon).", "Together these used 6.9 vCPU-minutes."]}}